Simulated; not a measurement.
{"formula": "Y3Al5O12", "space_group": "Ia-3d", "property": "the optical frequencies, with the atoms that move in each", "method": {"name": "lattice dynamics at Γ, starting from the crystal as relaxed in HSEsol", "program": "our DFT code", "run_in": "HSEsol", "as_run": ["Our DFT code calculated the vibrations at Γ by perturbation theory in HSEsol, for the relaxed crystal. The force constants come from a coarser k-mesh than usual, and are corrected by the change that r²SCAN shows between the two."], "in_general": "The harmonic frequencies at the zone centre of the primitive cell are calculated in the ground state's own method and magnetic order, for a metal or an insulator. They leave out the longitudinal shift, anharmonicity and the rest of the zone, so they can't show that a crystal is stable. Against 15 or more crystals' measurements, r²SCAN's and HSE06's highest frequency was typically 2 or 3% off, more if soft. Our DFT code gives the force constants, or VASP the forces on displaced atoms, from which our own scripts take them. The scripts impose the crystal's symmetry and the acoustic sum rule, and find the modes."}, "notes": ["Our DFT code calculated the vibrations at Γ by perturbation theory in HSEsol, for the relaxed crystal. The force constants come from a coarser k-mesh than usual, and are corrected by the change that r²SCAN shows between the two."], "structure": {"cell": {"a": 11.915}, "sites": [["Y", "24c", 0.125, 0, 0.25], ["Al", "16a", 0, 0, 0], ["Al", "24d", 0.375, 0, 0.25], ["O", "96h", 0.0304, 0.051, 0.649]], "relaxed_in": "HSEsol", "starting_structure": "a measured one from the Crystallography Open Database"}, "values": {"lowest_optical_vibration_at_Γ_in_cm⁻¹": 123, "highest_vibration_at_Γ_without_the_longitudinal_shift_in_cm⁻¹": 883}, "notes_on_the_results": {"notes": ["Optical vibrations at Γ in cm⁻¹, each with the element that has the largest share of its kinetic energy: 123 (×3, 82% Y), 135 (×3, 88% Y), 144 (×3, 93% Y), 145 (×3, 92% Y), 151 (×3, 91% Y), 164 (×2, 67% Y), 165 (×3, 62% Y), 170 (49% Y), 178 (76% Y), 179 (×3, 37% Al), 190 (×3, 69% Y), 220 (×3, 74% Y), 221 (×2, 62% Y), 222 (×3, 38% Al), 223 (×3, 45% Y), 225 (×3, 44% Al), 245 (×3, 48% O), 263 (×2, 39% Al), 263 (×3, 61% O), 265 (×3, 41% Y), 267 (60% O), 281 (×3, 65% Al), 286 (×3, 48% O), 294 (×3, 62% O), 298 (×3, 82% O), 308 (×3, 92% O), 314 (×3, 73% O), 318 (×2, 100% O), 322 (55% O), 332 (×3, 47% Al), 335 (×3, 55% O), 339 (85% O), 342 (×2, 55% Al), 343 (×2, 74% O), 360 (×3, 66% O), 370 (×3, 85% O), 371 (×2, 88% O), 374 (×3, 54% O), 375 (100% O), 376 (×3, 68% O), 384 (×3, 77% O), 391 (×3, 93% O), 392 (×3, 76% O), 395 (86% O), 398 (×3, 63% O), 405 (×2, 82% O), 406 (54% Al), 412 (×3, 93% O), 417 (×3, 81% O), 432 (62% O), 442 (×3, 55% O), 442 (×3, 66% O), 442 (×3, 70% O), 444 (×2, 64% O), 451 (68% O), 451 (×2, 52% O), 454 (×3, 92% O), 462 (×3, 69% Al), 477 (×3, 93% O), 477 (×3, 67% O), 479 (82% Al), 483 (×3, 65% Al), 519 (×3, 90% O), 522 (×3, 56% Al), 522 (69% O), 527 (×2, 87% O), 531 (×2, 82% O), 541 (×2, 84% O), 544 (×3, 93% O), 550 (×3, 96% O), 567 (100% O), 573 (×3, 62% O), 578 (×3, 71% O), 589 (×3, 72% O), 606 (×3, 83% O), 622 (×2, 76% O), 658 (72% O), 698 (×3, 66% O), 711 (×3, 66% O), 711 (×3, 65% O), 715 (×3, 73% O), 726 (×2, 100% O), 739 (×3, 59% O), 741 (×3, 65% O), 742 (×3, 92% O), 768 (×3, 69% O), 769 (×2, 70% O), 772 (99% O), 774 (×2, 73% O), 775 (×2, 54% O), 797 (100% O), 798 (×3, 82% O), 805 (×3, 65% O), 809 (×3, 78% O), 862 (68% O), 876 (×3, 67% O), 883 (59% O). In a polar crystal these are the transverse frequencies.", "Each element's frequency in cm⁻¹, if one of its atoms moved in every primitive cell, all in step, with the other atoms held, as a root mean square over sites and directions: Y 222, Al 501 and O 526. The root mean square of all the frequencies at Γ, with the three acoustic ones as zero, is 486 cm⁻¹."]}, "run_times": {"this_calculation": ["Our DFT code, HSEsol DFPT Γ-point phonons with their ground state (80 atoms, 2×2×2 k-mesh): 84 min on 32 vCPUs (AMD EPYC).", "Our DFT code, r²SCAN DFPT Γ-point phonons with their ground state, 2 runs (80 atoms): 45 s (2×2×2 k-mesh) and 2.6 min (3×3×3 k-mesh) on 16 vCPUs (AMD EPYC).", "Together these used 46 vCPU-hours."]}}